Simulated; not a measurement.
{"formula": "Ca2LaNbO6", "space_group": "Pc", "property": "point defect", "of": {"defect": "Zr on La's site"}, "method": {"name": "DD-RSH-CAM supercell at one k-point, with the atoms held where r²SCAN left them after a search in PBEsol, and corrected for its size, with a higher spin's energy counted from its closed shell's by a second code", "program": "VASP 6.6.1, with our DFT code for the band gap and the permittivities, our DFT code for the energy of a higher spin against its closed shell, and pydefect 0.10.1 for the correction", "known_error": "Seventeen donors' levels were 0.19 eV from measured ones on average, but the six deeper than 0.1 eV were 0.4 off and the worst 1.7. None of those checks against measurement had a state whose energy was counted from its closed shell's by a second code, as one is here."}, "notes": ["Charges from +2 to −1 were calculated, in a supercell of 80 atoms whose images lie 11.3 Å apart. There, at one mean-value k-point, away from Γ, VASP relaxed 13 defect structures with PBEsol, and then, with r²SCAN, the best at each charge that the defect held. A relaxation stops, often at its first step in the second functional, once it is predicted to gain under 4 meV more in the first or 8 meV in the second, and that gain is counted. One that runs out of steps may have up to 50 meV left. The size correction (after Kumagai and Oba) uses a static permittivity of 25 to 46 by axis.", "VASP then ran DD-RSH-CAM on five of the defect's structures and on the perfect cell, with the atoms held. Those are the states that were stable in r²SCAN or might become so, with any other spin that lay lowest in PBEsol but that neither of the two could hold, and the hybrid hasn't tested any other charge. The valence-band top is the perfect cell's highest level, moved by r²SCAN's step from its k-point to the true top, and the gap of 6.4 eV is DD-RSH-CAM's by our DFT code. DD-RSH-CAM's share of exact exchange falls from 100% at short range to 23% at long range, which is the inverse of the crystal's electronic permittivity, and is half way between at 0.3 Å. Where a band edge is made of d levels whose shell isn't full, DD-RSH-CAM's gap can be far too wide: by 1 to 3 eV in the monoxides from MnO to NiO (Liu et al., 2020, J. Phys.: Condens. Matter 32, 015502). In our tests it is 0.7 eV too wide in TiO₂, whose shell is empty, and in LiCoO₂, whose cobalt has no moment, it is 6.5 eV where HSE06 gives 4.2.", "Where Zr has a partly filled d or f shell, its levels are less sure, since its structures and spins come from semilocal functionals, and a hybrid too can misplace such a shell.", "The remaining notes are on the crystal's structure and ground state.", "In a wide-gap oxide of Ti, V, Nb, Ta, Mo or W, the gap in r²SCAN is typically 0 to 15% below the measured edge of absorption, by our tests."], "caution": "Some of these results are doubtful; see the notes after them.", "values": {"host_band_gap_eV": 6.41, "stable_charges": null, "transition_levels": [{"charges": "+1/0", "above_valence_band_eV": 5.02, "below_conduction_band_eV": 1.39}, {"charges": "0/-1", "above_valence_band_eV": null, "below_conduction_band_eV": null}]}, "structure": {"cell": {"a": 5.658, "b": 5.903, "c": 9.924, "beta": 124.66}, "sites": [["Ca", "2a", 0, 0.1942, 0], ["Ca", "2a", 0.2284, 0.2478, 0.7461], ["La", "2a", 0.461, 0.3036, 0.4913], ["Nb", "2a", 0.7265, 0.2474, 0.2437], ["O", "2a", 0.0674, 0.0676, 0.2998], ["O", "2a", 0.3893, 0.4273, 0.1934], ["O", "2a", 0.4823, 0.0314, 0.6762], ["O", "2a", 0.617, 0.2978, 0.0165], ["O", "2a", 0.8454, 0.1949, 0.4751], ["O", "2a", 0.9694, 0.4706, 0.8139]], "relaxed_in": "r²SCAN", "starting_structure": "a guess, made by putting other elements into another crystal's structure, and relaxing or resizing it with learned potentials"}, "ground_state": {"method": "r²SCAN", "program": "our DFT code", "energy_above_hull_meV_per_atom": 0, "magnetic_order": "none"}, "notes_on_the_results": {"notes": ["The study in r²SCAN has these doubts. At a charge of +2 the last hole lies on the host, is repelled by the defect, and is bound by less than the valence-band top moves from r²SCAN to HSE06, so that charge isn't counted. At a charge of −1, but for the move of the conduction-band bottom to HSE06's, electrons are bound hardly more deeply than in the perfect crystal, if at all, and may lie on the host. So that charge isn't counted. By this method an electron also traps itself in the perfect crystal, by 0.62 eV, so no more than the rest of its depth binds it to the defect. Whether a charge more positive than +1 is stable isn't known, since that turns on an energy that this method can't give. Whether a charge more negative than 0 is stable isn't known, since that turns on an energy that this method can't give. The hybrid ran only on its structures, so a level beside a charge of −1 isn't settled here either.", "A charge of +2 isn't counted, since in r²SCAN the last carrier at +2 lies on the host, and is repelled by the defect.", "As the Fermi level rises through the gap, the defect's charge seems to go from +2 to +1, then 0, then −1. (+2/+1) isn't settled, and came out 1.59 eV above the valence-band top and 4.82 eV below the conduction-band bottom. (+1/0) lies 5.02 eV above the valence-band top and 1.39 eV below the conduction-band bottom. (0/−1) isn't settled, and came out 5.53 eV above the valence-band top and 0.88 eV below the conduction-band bottom.", "Counting from the valence-band top, the study from r²SCAN's energies, in HSE06's gap of 5.1 eV, has (+2/+1) at 0.70 eV; (+1/0) at 4.16 eV; (0/−1) unsettled at 4.96 eV. That puts (+2/+1) 4.40 eV and (+1/0) 0.94 eV below HSE06's conduction-band bottom. That study's energy at a charge of 0 isn't plain r²SCAN's, whose self-interaction tends to spread a carrier. The trapped electron's energy is taken from its orbital, as calculated in the same structure without that carrier. Not all of that study's levels are settled.", "At a charge of +1, it has 6 O at 2.05 to 2.39 Å, where La had 7 O at 2.36 to 2.84 Å (of which 1 O is now 3.15 Å away). At a charge of 0, with one unpaired electron and 88% of the atoms' spin on one Nb, it has 6 O at 2.05 to 2.37 Å, where La had 7 O at 2.36 to 2.84 Å (of which 1 O is now 3.14 Å away). At a charge of +2, with one unpaired electron and 85% of the atoms' spin on two O, it has 6 O at 2.07 to 2.19 Å, where La had 7 O at 2.36 to 2.84 Å (of which 1 O is now 3.36 Å away), and lies 0.4 Å off the site. At a charge of −1, with two unpaired electrons and 73% of the atoms' spin on two Nb, it has 6 O at 2.05 to 2.35 Å, where La had 7 O at 2.36 to 2.84 Å (of which 2 O are now 3.39 to 3.46 Å away), and lies 0.4 Å off the site.", "Where a closed shell's last filled and first empty orbitals lay close in energy and were at least partly localised, our DFT code relaxed it in r²SCAN both without spin and as a triplet. For the charge of −1, where they lay 0.59 eV apart, the triplet was then relaxed in VASP too, and there it lies 0.15 eV lower than the closed shell, and so takes its place. So the spin at −1 is unsure in r²SCAN. Our DFT code then ran DD-RSH-CAM on both spins, each held at its own structure in r²SCAN. The higher spin's energy is VASP's for the closed shell plus our DFT code's difference, and its atoms' spins are our DFT code's, by Hirshfeld's partition. In DD-RSH-CAM the triplet at −1 is 0.47 eV lower than the closed shell, and takes its place. No state with opposed spins and no net moment was sought.", "At a charge of −1, DD-RSH-CAM leaves a force of 1.3 eV/Å, net of any in the perfect cell, on an atom, so that state might gain up to some tenths of an eV by relaxing. With self-interaction taken out, the study in r²SCAN traps an electron 0.94 eV from the conduction-band bottom, at a charge of 0. Methods can differ by half an eV or more on such a carrier, even on one structure.", "Each charge's spin was chosen at a k-point that splits degenerate levels, and in PBEsol unless another came close there or a triplet was run as above, so a higher one may be the true one. Only the nearest neighbours are listed, so longer bonds may be left out."]}, "run_times": {"this_property": ["Our DFT code, r²SCAN DFPT permittivity and Born charges with their ground state (20 atoms, 36 k-points, further k-points of its own for the field's response): 22 s on 16 vCPUs (AMD EPYC).", "Our DFT code, RPA@r²SCAN dielectric matrix at one q-point with its ground state (20 atoms, 2 k-points, 1,137 empty bands, 150 eV screening cutoff): 20 s on 16 vCPUs (AMD EPYC).", "Our DFT code, DD-RSH-CAM single point (20 atoms, 24 k-points): 74 s on 16 vCPUs (AMD EPYC).", "Our DFT code, DD-RSH-CAM's screened stand-in single point with band energies (20 atoms, 24 k-points, bands at 3 k-points): 84 s on 16 vCPUs (AMD EPYC).", "Our DFT code, r²SCAN single point (20 atoms, 36 k-points): 14 s on 4 vCPUs (AMD EPYC).", "Our DFT code, HSE06 single point with band energies (20 atoms, 24 k-points, bands at 3 k-points): 99 s on 16 vCPUs (AMD EPYC).", "Our DFT code, r²SCAN single point with band energies (20 atoms, 80 k-points, bands at 4 k-points): 27 s on 4 vCPUs (AMD EPYC).", "Our DFT code, r²SCAN DFPT Γ-point phonons, permittivity and Born charges with their ground state (20 atoms, 36 k-points, further k-points of its own for the field's response): 48 s on 16 vCPUs (AMD EPYC).", "pydefect, finite-size charge corrections, 27 runs: 2 to 4 s each on 4 vCPUs, summing to 84 s.", "Our DFT code, r²SCAN relaxation of a supercell's atoms, to compare its spins, 2 runs (80 atoms, 1 k-point): 92 s (3 steps) and 19 min (spin-polarised, 10 steps) on 4 vCPUs (Intel Xeon).", "Our DFT code, DD-RSH-CAM single point of a supercell, to compare its spins, 2 runs (80 atoms, 1 k-point): 4.6 min and 14 min (spin-polarised) on 4 vCPUs (Intel Xeon).", "Its runs, timed or not, include those on the perfect crystal, and the semilocal search for the defect's structures."]}}